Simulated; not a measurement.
{"material": "amorphous Sb₂₆S₃₇Se₃₇", "nominal_atomic_percent": {"S": 37.0, "Sb": 26.0, "Se": 37.0}, "how_its_cells_were_made": "A learned potential (a NEP) cooled 6 melts of about 100 atoms (starting temperature 1200 K) at 0.7 K/ps, under 0.3 GPa, and another, PET-MAD, annealed them. VASP, in r²SCAN+rVV10 without spin, then relaxed each glass's atoms and volume at 0 K. The melts were cooled under a load, which was chosen to bring six trial glasses near their measured densities. So fast a quench leaves more disorder than a real glass has, and the composition may really crystallise or unmix.", "cell": "Number 6 of 6. One cell's values scatter about the glass's.", "atoms_in_the_cell": {"S": 37, "Sb": 26, "Se": 37}, "structure": {"method": "A learned potential's quench, last relaxed in r²SCAN+rVV10 by our DFT code.", "cubic_cell_side_angstrom": 14.315, "positions_angstrom": {"S": [[0.7, 9.57, 1.45], [11.75, 9.77, 7.43], [4.22, 8.77, 3.47], [2.92, 1.44, 2.69], [13.27, 3.96, 8.56], [0.82, 10.17, 3.39], [3.83, 9.27, 0.1], [7.49, 8.93, 7.28], [9.31, 1.92, 4.04], [12.99, 0.74, 9.04], [2.52, 12.65, 0.32], [10.66, 7.63, 11.48], [5.71, 8.34, 6.45], [1.67, 3.85, 14.11], [12.36, 3.64, 14.31], [0.76, 8.74, 8.63], [1.38, 6.33, 11.51], [5.46, 0.1, 14.21], [9.76, 2.33, 12.92], [7.76, 12.61, 12.67], [12.54, 10.02, 13.46], [10.24, 6.08, 1.98], [3.96, 6.88, 9.2], [5.7, 0.22, 5.39], [11.62, 13.77, 5.59], [5.4, 3.33, 13.83], [13.84, 0.66, 0.24], [9.65, 11.72, 1.3], [0.12, 12.21, 7.35], [11.85, 9.08, 2.53], [8.75, 10.33, 10.22], [10.75, 13.67, 11.31], [10.38, 2.79, 2.57], [13.41, 11.53, 10.55], [9.78, 13.99, 6.33], [6.11, 11.34, 1.64], [2.64, 7.53, 5.94]], "Sb": [[11.53, 1.64, 11.07], [14.05, 7.92, 12.5], [5.19, 0.31, 2.83], [3.09, 0.52, 13.66], [3.75, 8.3, 12.12], [8.16, 4.11, 6.48], [10.46, 14.05, 1.4], [5.14, 5.93, 7.27], [3.36, 8.94, 7.86], [10.39, 10.88, 3.46], [13.95, 9.28, 6.46], [7.07, 8.48, 10.5], [12.1, 6.1, 0.27], [3.71, 14.3, 7.49], [1.11, 5.98, 7.17], [4.8, 11.89, 13.9], [0.57, 4.02, 11.9], [1.23, 11.29, 9.44], [11.55, 2.67, 7.27], [9.08, 7.87, 5.55], [3.17, 11.0, 3.37], [12.23, 12.01, 8.41], [8.42, 13.9, 10.62], [5.79, 8.88, 1.61], [6.06, 12.11, 5.85], [14.3, 2.94, 1.3]], "Se": [[4.68, 3.95, 1.57], [13.95, 0.88, 12.39], [12.26, 13.93, 3.26], [8.22, 9.42, 3.68], [0.01, 2.85, 5.03], [0.31, 2.18, 8.87], [13.93, 6.25, 2.28], [5.37, 5.02, 12.47], [10.58, 4.99, 6.55], [2.2, 14.07, 9.84], [9.18, 10.94, 12.3], [1.35, 7.43, 1.29], [12.57, 7.85, 10.37], [7.29, 5.4, 8.57], [13.29, 6.77, 5.97], [7.53, 5.98, 4.73], [3.29, 3.52, 8.89], [8.5, 0.01, 3.11], [9.7, 2.32, 9.06], [6.23, 2.74, 2.8], [4.02, 13.94, 11.33], [10.7, 5.61, 12.36], [1.44, 14.22, 3.28], [5.54, 12.67, 8.34], [2.99, 3.28, 11.26], [11.2, 8.93, 0.38], [3.17, 11.42, 5.9], [5.09, 10.15, 10.81], [1.88, 4.25, 5.28], [7.63, 5.76, 12.81], [1.56, 9.77, 12.08], [9.12, 4.31, 1.44], [0.81, 0.69, 5.44], [5.03, 2.04, 8.47], [8.04, 2.03, 11.68], [8.81, 12.04, 6.59], [7.56, 8.1, 13.06]]}}, "density": {"method": "The volume that VASP's r²SCAN+rVV10 gave after the learned potential's quench.", "known_error": "It was about 4% under the measured density in 32 chalcogenide glasses and films.", "g_per_cm3": 4.12}, "thermal_conductivity": {"method": "Calculated by the harmonic theory of Allen and Feldman, in r²SCAN+rVV10 without spin, by our plane-wave PAW DFT code. That relaxed the cell's atoms again at its volume, to 0.003 eV/Å, and found its force constants by perturbation theory, at 300 eV and Γ. They were interpolated to 4×4×4 wavevectors. The long-ranged forces of the Born charges are left out in this cell, where the filled and empty levels at that k-point, which may be a defect's, lie within 0.5 eV, and the levels there are smeared by 0.05 eV. A mode's diffusivity sums its couplings to the others by the heat flux, and we gave that sum's delta function a Gaussian's standard deviation of 0.41 meV, which is four spacings of the lower half of the modes. The modes have Bose–Einstein statistics, and the structure is frozen at every temperature. Anharmonicity, the long free paths of sound waves, any electrons' heat and a film's interfaces are left out.", "known_error": "It usually reads low, and it failed its check on changes. For about 35 chalcogenide glasses and films at room temperature, it gave a median of about 0.75 of the measured value, and 0.6 to 1.15 for eight in ten. Most bulk selenides read about 0.7, as did Ge₂Sb₂Te₅, the best-measured film, while one laboratory's films and two Te-rich glasses mostly read high. It followed the changes among bulk Ge–Ga–Se glasses, but among like tellurides it did worse than assuming none. Other temperatures are unchecked, and many such glasses soften or crystallise below 600 K.", "cautions": ["Some of these results are doubtful; see the notes after them."], "at_300_k_w_per_m_k": 0.149, "along_x_y_and_z_at_300_k_w_per_m_k": [0.158, 0.153, 0.137], "by_temperature_w_per_m_k": {"100 K": 0.137, "150 K": 0.144, "200 K": 0.147, "250 K": 0.148, "300 K": 0.149, "400 K": 0.15, "500 K": 0.15, "600 K": 0.151}, "notes_on_the_results": {"cautions": ["In this cell, some interpolated modes away from Γ are imaginary, and are left out."]}}, "run_times": ["r²SCAN+rVV10 relaxation, perturbation theory and Allen–Feldman sums in our DFT code (100 atoms): 851 s on 16 vCPUs (AMD EPYC)."]}